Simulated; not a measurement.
{"formula": "Ir", "space_group": "Fm-3m", "property": "dilute substitutional solute", "of": {"solute": "Si"}, "method": {"name": "r²SCAN supercell, relaxed in a fixed cell and corrected for its strain", "program": "dft", "known_error": "In pure non-magnetic metals, plain r²SCAN missed 22 measured heats of solution by 0.13 eV on average and up to 0.5, 32 changes of volume by 0.6 Å³ and up to 3.8, with transition metals' the worst, and 18 bindings with a vacancy by 0.07 eV and up to 0.2, and all three heats at saturation were 0.3 to 0.7 eV too high."}, "notes": ["One atom of Si took the place of one of Ir in a supercell of 48 atoms that repeats every 9.4 Å, and the atoms were relaxed in the fixed cell.", "No site between the atoms was calculated. Each relaxation kept its starting symmetry, so a lower form with less would have been missed. Zero-point motion and the entropy of vibrations are left out.", "The values leave out spin–orbit coupling."], "caution": "The crystal's structure or ground state is in some doubt; see the notes after the results.", "structure": {"cell": {"a": 3.844}, "sites": [["Ir", "4a", 0, 0, 0]], "relaxed_in": "r²SCAN", "starting_structure": "a measured one from the Crystallography Open Database"}, "values": {"replaces": "Ir", "heat_of_solution_from_its_element_eV": -0.46, "heat_of_solution_at_saturation_eV": 1.24, "change_of_volume_Å3_per_solute_atom": -1.8, "strongest_binding_with_a_neighbouring_vacancy_eV": 0.05}, "ground_state": {"method": "r²SCAN", "program": "dft", "energy_above_hull_meV_per_atom": 0, "magnetic_order": "none"}, "notes_on_the_results": {"notes": ["Its heat of solution is −0.46 eV, counted from Si (space group Fd-3m), so dissolving it gives off heat. At saturation the heat is 1.24 eV, with a chemical potential, counted from the element at 0 K, of −1.70 eV for Si, in equilibrium with solid Ir₃Si₂ (structure by analogy). That heat depends on how stable solid Ir₃Si₂ really is, for which only a predicted structure was used. The higher that is, the less dissolves.", "Relaxing moves the nearest atoms: 12 Ir by 0.02 Å inwards on average. By the cell's stress and the host's bulk modulus, each atom of Si would shrink the crystal by 1.8 Å³, or 12% of a mean atom's volume. No moment was put on the solute.", "Its binding energy with a vacancy of Ir at 2.72 Å is 0.05 eV, so they attract. There the Si moves 0.18 Å towards the empty site. That is counted from the solute and the vacancy in cells of their own, with every cell corrected for its strain.", "The remaining notes are on the crystal's structure and ground state.", "Learned potentials relaxed some other structures of this formula and put them higher, and DFT didn't calculate them, so one may still be lower."]}, "run_times": {"this_property": ["Choice of a supercell: 4 s on 16 vCPUs (AMD EPYC).", "r²SCAN single point, 3 runs (1 atom, 10,368 k-points): 27 to 28 s each on 4 vCPUs (AMD EPYC), summing to 82 s.", "r²SCAN single point, 6 runs: from 52 s (47 atoms, 3×3×3 k-mesh, spin-polarised) to 3.9 min (47 atoms, 6×6×6 k-mesh) on 16 vCPUs (AMD EPYC), summing to 14 min.", "r²SCAN relaxation in a fixed cell, 6 runs (3×3×3 k-mesh): from 30 s (48 atoms, 4 steps) to 68 s (47 atoms, 5 steps) on 16 vCPUs (AMD EPYC), summing to 4.1 min.", "Together these used 4.9 vCPU-hours.", "Its runs, timed or not, include those on the perfect crystal, but not any shared ones behind its elements' energies and its competing phases."]}}